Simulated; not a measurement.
{"material": "amorphous SiO₂/largely crystalline HfO₂ with an oxide layer of 75% Y and 25% Lu", "family": "dipole layers between amorphous silica and largely crystalline hafnia", "design": {"dopant": "Y", "codopant": "Lu", "share": 25}, "added_cations_1e14_per_cm2": {"Lu": 1.81, "Y": 5.44}, "method": "Learned potentials made this structure. NEP89 quenched the two films, and PET-MAD relaxed them, and then, with every mass set to 25 u, melted the middle of the stack at 5000 K, held it at 3200 K for 4.5 ps, cooled it to 1400 K in 9 ps and then to 100 K, and relaxed it. r²SCAN at 500 eV (PAW, Γ point, dipole correction) then relaxed it for up to 12 steps, towards 0.12 eV/Å. Atoms tagged 0 stayed where the potentials put them, and those tagged 2 moved as one body. The undoped stacks' and crystalline oxides' values were calculated beforehand in the DFT code, with the same PAW files. A threshold shift is the vacuum step of a blank, which is the same stack with a layer of HfO₂, less this stack's.", "check_against_measurements": "This method missed its check: for six elements, differences between mean shifts were 0.32 V off, where 0.25 was allowed and predicting no change gives 0.44. That supports a large change's direction, and not its size. The other quantities are unchecked. No measured shift was compared for Lu. Measured with Y alone, in other stacks: −0.14 V for 0.1 nm of its oxide, and −0.22 V for 0.7 nm (Zheng et al., IEEE Transactions on Electron Devices, 2022).", "limits": "There is no silicon channel, gate metal or fixed charge, and the layer was put at the interface by hand. The potentials have no explicit long-range electrostatics. PET-MAD's energies favour large dipoles more than r²SCAN's do, so it probably exaggerates differences between layers. The slab's free faces can set its gap. The melt's height is fixed by an assumed volume for each oxide, which the added thickness mostly repeats.", "note": "This is one small glass. Its step scatters from glass to glass by 0.6 to 1.2 V, depending on the layer, so only the mean of many is a prediction. A state's shares are as the DFT code divides it among the atoms, and another division would give other shares.", "zero_of_the_shifts": "The blank only adds HfO₂ to HfO₂, which should shift nothing, yet its vacuum step lies 0.26 ± 0.05 V from that of the stack with no layer, for an unknown cause. So the zero of these shifts is unsure by about that much, and those from the blank were mostly more negative than the measured ones.", "threshold_shift_of_all_cells_V": {"mean": -0.288, "standard_error": 0.077, "cells": 128, "mean_from_the_stack_with_no_layer": -0.024}, "r2SCAN": {"vacuum_step_hafnia_less_silica_eV": -0.756, "slab_gap_eV": 4.17, "highest_filled_state_shares": {"Si": 0.03, "O": 0.86, "Hf": 0.0, "Y": 0.0, "Lu": 0.1}, "lowest_empty_state_shares": {"Si": 0.0, "O": 0.39, "Hf": 0.61, "Y": 0.0, "Lu": 0.0}, "threshold_shift_V": -1.096, "largest_force_left_eV_per_angstrom": 0.116, "dopants": {"Lu": {"effective_coordination_number": 3.94, "oxygen_bond_angstrom": 2.083, "share_of_its_oxygens_on_Si": 0.67, "share_of_its_oxygens_on_Hf": 0.11}, "Y": {"effective_coordination_number": 5.46, "oxygen_bond_angstrom": 2.257, "share_of_its_oxygens_on_Si": 0.28, "share_of_its_oxygens_on_Hf": 0.76}}, "Si_O_Si_bridges": 40, "oxygens_on_one_Si": 16, "O_O_bonds": 0}, "structure_from_the_learned_potentials": {"cell_angstrom": [10.5, 10.5, 29.0], "elements": "Si Si Si O O O O O Si O O O O O O O O O Si O Si O O O Si O O O O O Si O Si O O Si Si O Si Si Si O O O Si O O O Si O O Si O Si Si O O O O O O O O Si O O O Si Si O Si Si Hf O O Hf Hf O Hf O O O O O O Hf O Hf O Hf Hf O O Hf Hf O O O O Hf O O Hf O O O O Hf Hf Hf O Hf O O O O O Hf O O O O O Hf O Hf Hf O Hf O O O Hf O Hf O O O O O Hf O O O O Y O Y Y O O O Y Lu O Y Lu Y O O O O O O", "tags": "10100011001001011011010010101011010110001111011001101101000110010101100012212221222112122222121212221112112111221111212111212122111122222121112111111111111111111111", "positions_angstrom": [[6.231, 7.993, 11.253], [5.356, 6.507, 5.888], [5.457, 1.628, 9.237], [4.18, 5.397, 5.727], [1.628, 4.806, 5.655], [1.114, 8.47, 7.822], [4.592, 2.54, 10.282], [3.533, 1.255, 15.921], [8.049, 5.33, 6.1], [6.78, 2.412, 8.552], [5.526, 8.13, 16.524], [6.089, 2.103, 6.036], [2.906, 4.525, 7.951], [8.861, 0.139, 13.466], [0.042, 10.028, 6.023], [9.399, 2.648, 13.217], [5.027, 4.164, 13.311], [6.75, 5.894, 5.294], [3.088, 5.578, 9.266], [6.464, 6.474, 11.672], [1.043, 8.726, 6.23], [5.832, 7.908, 9.646], [2.514, 9.02, 5.67], [9.442, 9.755, 8.356], [0.605, 1.007, 9.588], [4.476, 9.098, 7.574], [0.618, 6.872, 12.965], [7.927, 3.803, 6.608], [8.553, 6.303, 13.739], [8.487, 1.21, 6.805], [9.718, 1.406, 14.113], [7.473, 8.921, 11.831], [0.017, 8.71, 8.98], [9.177, 1.875, 15.676], [3.513, 2.834, 6.014], [7.459, 9.976, 13.124], [5.159, 10.454, 11.645], [0.571, 7.324, 5.569], [4.574, 1.642, 6.387], [4.758, 7.742, 8.408], [3.242, 2.039, 11.063], [9.9, 1.667, 10.354], [5.726, 0.3, 10.133], [7.513, 3.974, 14.937], [0.358, 5.767, 6.008], [3.695, 0.647, 11.873], [0.768, 9.857, 9.93], [5.62, 6.753, 7.47], [9.351, 6.058, 8.534], [2.039, 1.708, 10.071], [8.788, 4.975, 9.57], [4.083, 9.208, 5.993], [4.448, 5.145, 9.955], [1.422, 5.752, 11.992], [9.804, 0.37, 7.227], [9.76, 7.377, 9.425], [4.896, 7.964, 5.268], [0.142, 5.61, 7.629], [4.504, 1.344, 7.992], [4.941, 8.847, 11.829], [2.887, 2.917, 12.376], [0.369, 1.413, 7.932], [4.37, 0.25, 5.569], [3.454, 4.139, 13.363], [9.456, 5.36, 5.273], [0.71, 0.886, 14.314], [3.315, 7.041, 8.574], [10.087, 6.494, 14.242], [7.82, 2.797, 15.936], [8.207, 6.273, 7.42], [3.06, 4.377, 6.328], [7.349, 2.369, 7.016], [6.198, 7.473, 18.43], [9.862, 5.064, 23.675], [6.365, 7.871, 23.731], [8.132, 9.971, 19.557], [1.115, 9.022, 23.3], [9.864, 10.314, 23.676], [8.112, 3.772, 23.304], [5.977, 6.497, 14.42], [1.114, 7.552, 21.909], [1.112, 5.028, 21.717], [2.862, 5.065, 23.671], [0.516, 4.483, 11.906], [3.78, 9.52, 14.476], [2.864, 1.189, 22.201], [7.921, 8.65, 17.834], [8.115, 9.021, 23.304], [6.36, 2.622, 23.732], [6.362, 1.185, 22.206], [1.113, 3.772, 23.299], [8.111, 2.301, 21.918], [6.538, 3.641, 19.713], [2.864, 6.439, 22.201], [9.87, 2.061, 18.149], [4.622, 10.278, 21.718], [4.196, 8.42, 18.843], [2.864, 7.875, 23.726], [4.619, 5.029, 21.719], [4.614, 3.772, 23.301], [4.711, 3.192, 18.067], [2.754, 3.593, 19.645], [0.985, 10.083, 19.583], [8.114, 7.552, 21.915], [2.84, 5.6, 12.891], [1.094, 5.834, 17.936], [8.113, 5.025, 21.721], [2.87, 7.073, 18.172], [8.111, 4.933, 19.499], [1.62, 4.76, 16.093], [4.616, 7.553, 21.913], [9.861, 1.186, 22.204], [1.088, 3.289, 17.395], [8.115, 3.336, 17.501], [5.013, 0.542, 17.989], [6.408, 6.162, 20.087], [8.113, 10.276, 21.721], [6.405, 2.116, 18.319], [6.363, 5.062, 23.678], [9.907, 0.969, 20.039], [9.811, 8.914, 19.71], [2.783, 6.474, 16.16], [1.112, 10.278, 21.717], [6.867, 5.009, 13.375], [9.866, 7.874, 23.727], [4.755, 10.086, 19.704], [4.617, 9.022, 23.302], [1.111, 2.301, 21.91], [1.087, 4.689, 19.621], [0.905, 0.756, 17.974], [6.376, 0.954, 20.09], [9.828, 6.122, 20.0], [6.365, 6.436, 22.205], [4.614, 2.303, 21.912], [9.863, 6.437, 22.203], [6.364, 10.312, 23.68], [2.865, 10.315, 23.67], [9.831, 3.6, 19.48], [2.861, 2.625, 23.725], [2.75, 6.161, 20.015], [4.628, 4.585, 19.567], [2.886, 0.547, 19.921], [9.864, 2.624, 23.728], [6.434, 8.885, 19.895], [9.867, 7.485, 15.56], [4.108, 7.42, 14.692], [0.172, 5.125, 14.919], [2.919, 1.903, 17.879], [7.556, 7.53, 15.514], [6.227, 0.524, 12.723], [6.934, 9.333, 14.507], [7.857, 6.148, 17.898], [6.552, 4.996, 10.027], [9.394, 3.412, 11.318], [4.675, 5.963, 18.147], [5.317, 10.387, 15.87], [2.708, 0.852, 14.125], [9.885, 7.465, 18.046], [1.473, 8.516, 18.375], [1.948, 5.955, 10.415], [7.323, 3.966, 11.676], [8.182, 0.902, 18.171], [6.55, 1.809, 16.181], [2.808, 3.783, 14.805]]}, "structure_after_r2SCAN": {"cell_angstrom": [10.5, 10.5, 29.0], "elements": "Si Si Si O O O O O Si O O O O O O O O O Si O Si O O O Si O O O O O Si O Si O O Si Si O Si Si Si O O O Si O O O Si O O Si O Si Si O O O O O O O O Si O O O Si Si O Si Si Hf O O Hf Hf O Hf O O O O O O Hf O Hf O Hf Hf O O Hf Hf O O O O Hf O O Hf O O O O Hf Hf Hf O Hf O O O O O Hf O O O O O Hf O Hf Hf O Hf O O O Hf O Hf O O O O O Hf O O O O Y O Y Y O O O Y Lu O Y Lu Y O O O O O O", "tags": "10100011001001011011010010101011010110001111011001101101000110010101100012212221222112122222121212221112112111221111212111212122111122222121112111111111111111111111", "positions_angstrom": [[6.268, 7.853, 11.161], [5.356, 6.507, 5.888], [5.478, 1.586, 9.229], [4.18, 5.397, 5.727], [1.628, 4.806, 5.655], [1.114, 8.47, 7.822], [4.602, 2.47, 10.277], [3.428, 0.917, 15.576], [8.049, 5.33, 6.1], [6.78, 2.412, 8.552], [5.383, 7.77, 16.247], [6.089, 2.103, 6.036], [2.906, 4.525, 7.951], [8.813, 0.041, 13.298], [0.042, 10.028, 6.023], [9.276, 2.576, 13.11], [4.98, 3.865, 13.17], [6.75, 5.894, 5.294], [3.099, 5.567, 9.247], [6.506, 6.323, 11.499], [1.043, 8.726, 6.23], [5.89, 7.897, 9.566], [2.514, 9.02, 5.67], [9.442, 9.755, 8.356], [0.614, 0.96, 9.556], [4.476, 9.098, 7.574], [0.587, 6.662, 12.85], [7.927, 3.803, 6.608], [8.504, 6.012, 13.486], [8.487, 1.21, 6.805], [9.625, 1.308, 13.964], [7.494, 8.796, 11.718], [0.017, 8.71, 8.98], [9.04, 1.698, 15.522], [3.513, 2.834, 6.014], [7.44, 9.815, 13.021], [5.161, 10.296, 11.533], [0.571, 7.324, 5.569], [4.574, 1.642, 6.387], [4.758, 7.742, 8.408], [3.243, 1.906, 10.976], [9.89, 1.562, 10.336], [5.778, 0.234, 10.067], [7.377, 3.817, 14.827], [0.358, 5.767, 6.008], [3.677, 0.458, 11.693], [0.788, 9.822, 9.935], [5.62, 6.753, 7.47], [9.351, 6.058, 8.534], [2.06, 1.642, 9.955], [8.808, 4.936, 9.529], [4.083, 9.208, 5.993], [4.449, 5.111, 9.927], [1.428, 5.575, 11.902], [9.804, 0.37, 7.227], [9.75, 7.378, 9.416], [4.896, 7.964, 5.268], [0.142, 5.61, 7.629], [4.504, 1.344, 7.992], [4.958, 8.693, 11.712], [2.805, 2.679, 12.314], [0.369, 1.413, 7.932], [4.37, 0.25, 5.569], [3.413, 3.87, 13.29], [9.456, 5.36, 5.273], [0.612, 0.804, 14.182], [3.315, 7.041, 8.574], [10.007, 6.206, 14.055], [7.627, 2.566, 15.747], [8.207, 6.273, 7.42], [3.06, 4.377, 6.328], [7.349, 2.369, 7.016], [6.028, 7.012, 18.137], [9.685, 4.54, 23.354], [6.188, 7.347, 23.409], [7.959, 9.519, 19.222], [0.938, 8.498, 22.978], [9.687, 9.79, 23.355], [7.936, 3.248, 22.983], [5.894, 6.282, 14.106], [0.937, 7.028, 21.588], [0.935, 4.504, 21.396], [2.686, 4.54, 23.35], [0.589, 4.27, 11.736], [3.654, 9.134, 14.212], [2.687, 0.665, 21.88], [7.772, 8.228, 17.526], [7.939, 8.497, 22.983], [6.184, 2.098, 23.41], [6.186, 0.661, 21.885], [0.936, 3.248, 22.978], [7.934, 1.777, 21.596], [6.334, 3.165, 19.471], [2.688, 5.914, 21.88], [9.707, 1.613, 17.834], [4.445, 9.754, 21.397], [4.031, 7.962, 18.552], [2.688, 7.35, 23.405], [4.442, 4.505, 21.398], [4.437, 3.248, 22.98], [4.544, 2.76, 17.765], [2.588, 3.103, 19.336], [0.811, 9.643, 19.268], [7.937, 7.027, 21.594], [2.826, 5.358, 12.824], [0.924, 5.406, 17.684], [7.936, 4.501, 21.4], [2.698, 6.635, 17.917], [7.93, 4.44, 19.172], [1.446, 4.402, 15.884], [4.439, 7.029, 21.592], [9.684, 0.662, 21.882], [0.912, 2.891, 17.156], [7.884, 2.996, 17.343], [4.825, 0.12, 17.672], [6.211, 5.673, 19.764], [7.936, 9.752, 21.4], [6.221, 1.687, 18.06], [6.186, 4.538, 23.357], [9.72, 0.49, 19.714], [9.637, 8.463, 19.423], [2.58, 6.133, 15.917], [0.935, 9.754, 21.396], [6.793, 4.758, 13.17], [9.69, 7.35, 23.406], [4.58, 9.631, 19.381], [4.44, 8.498, 22.98], [0.934, 1.777, 21.588], [0.91, 4.177, 19.312], [0.736, 0.322, 17.654], [6.206, 0.467, 19.772], [9.643, 5.624, 19.69], [6.188, 5.912, 21.884], [4.437, 1.779, 21.59], [9.686, 5.913, 21.881], [6.187, 9.788, 23.358], [2.688, 9.791, 23.348], [9.66, 3.112, 19.2], [2.685, 2.1, 23.404], [2.606, 5.654, 19.718], [4.448, 4.141, 19.258], [2.712, 0.081, 19.606], [9.687, 2.1, 23.407], [6.264, 8.422, 19.576], [9.763, 7.157, 15.376], [3.975, 7.056, 14.502], [0.059, 4.796, 14.657], [2.757, 1.477, 17.564], [7.457, 7.222, 15.313], [6.164, 0.339, 12.683], [6.959, 9.099, 14.373], [7.691, 5.727, 17.61], [6.545, 4.894, 9.832], [9.354, 3.339, 11.198], [4.501, 5.515, 17.819], [5.199, 10.053, 15.567], [2.569, 0.434, 13.835], [9.727, 7.008, 17.812], [1.308, 8.074, 18.112], [1.951, 5.929, 10.375], [7.225, 3.77, 11.443], [7.998, 0.48, 17.842], [6.404, 1.514, 15.892], [2.797, 3.527, 14.73]]}, "run_times": ["melt and quench of 2 cells with the learned potential PET-MAD, 64 runs (164 atoms): 2,551 to 5,134 s each on 4 vCPUs (AMD EPYC, Intel Xeon).", "r²SCAN relaxation, 128 runs (164 atoms): 140 to 786 s each on 16 vCPUs (AMD EPYC, Intel Xeon).", "HSE06 single point, 4 runs (164 atoms): 558 to 772 s each on 16 vCPUs (AMD EPYC)."]}